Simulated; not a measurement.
{"title": "HBr turning NH₂ into NH₃, on AlN(10-10), with one OH on each top Al and one H on each top N (after 1 HBr)", "sort": "an anion's removal by an acid", "process": "chemical etching, by neutral molecules or atoms in a vacuum, with no ions, light or solvent", "equation": "*Al + *NH₂ + HBr(g) → *Al–Br + NH₃(g)", "notation": "A star marks an atom that is bound to the rest of the solid, a dot a dangling bond, and (g) one molecule or atom in the gas. A cation is written with every halogen that touches it, shared ones included, and without its other anions, so that isn't its valence.", "surface": "AlN(10-10), with one OH on each top Al and one H on each top N. The surface had already been through *Al + *NH + HBr(g) → *Al–Br + *NH–H. Each earlier step gave the lowest such product that a search found, whatever its barrier.", "molecules": ["HBr, hydrogen bromide"], "series": [{"series": "A molecule parts over two of the surface's atoms (the etchant: HBr; the proton's relay: none; the earlier steps: 1 × HBr on one anion; the atoms to which its halves are drawn: a cation and NH₂)", "what_changes": "the surface and its site", "here": "AlN(10-10), with one OH on each top Al and one H on each top N; Al and NH₂"}, {"series": "A molecule parts over two of the surface's atoms (the etchant: HX; the proton's relay: none; the surface: AlN(10-10), with one OH on each top Al and one H on each top N; the earlier steps: 1 × HX on one N; the atoms to which its halves are drawn: Al and NH₂)", "what_changes": "the halogen X", "here": "Br"}], "method": {"slab": "The slab was cut from the bulk crystal, with 4 bilayers and the same ending on its back. That and the lowest 2 bilayers are held. The best arrangements from annealing with the learned potential PET-MAD-S were at most 0.01 eV lower in DFT. For this record DFT relaxed all but the 66 held atoms of the slab's 134 (Al₄₈N₄₈H₂₅O₁₂Br), in a periodic cell of 10.56 by 9.95 Å at 118° (0.93 nm²) that is 27.5 Å high. The cell's sides and the held atoms' places were set beforehand, with our DFT code, another plane-wave PAW code.", "dft": "Plane-wave PAW DFT in VASP 6.6.1, with a cutoff of 500 eV, the Γ point alone, Gaussian smearing of 0.01 eV and a dipole correction. Each gas is one molecule in a box, at the same cutoff. The PAW datasets are VASP's Al, Br_GW, H_GW, N_GW_new and O_GW_new, whose projectors are applied in real space on slabs. Structures were converged on r²SCAN+rVV10's own forces, to 0.03 eV/Å unless a doubt says otherwise, by our optimiser, in which a learned potential only chooses the next point. A few later relaxations took BFGS steps instead. Each energy is then a single point from a fresh start, with its total moment held at a whole number. Where a closed shell on a slab had orbitals that polarise easily, or a narrow gap, a start with opposed moments was tried too, and a triplet if that won, if the gap was narrow or, in r²SCAN+rVV10, if one atom had filled and empty levels close together. A molecule with a small gap was tried at other total moments. Other methods began from r²SCAN+rVV10's moments, and on a slab kept an open shell's total. The lowest state is given, and that search can miss a lower one. The values in HSE06-D3(BJ), rev-vdW-DF2 and RPBE are such single points on r²SCAN+rVV10's structures, and not those methods' own minima or saddles. RPBE has no dispersion term, so can put a state that dispersion binds, as it does a large adsorbed molecule, far too high. Short launches in RPBE start each run, seed its spins, and print the charges of r²SCAN+rVV10's orbitals, which they then hold still. Their energies and forces, of which VASP can warn, aren't used. HSE06's exact exchange is on VASP's coarser grid (PRECFOCK = Fast), which by an estimate puts about 1% of such cases off by 0.02 to 0.05 eV, or over 10% of a small value.", "search": "Paths were searched with the potential PET-MAD (PET-MAD-S 1.6, learned from r²SCAN without spin), with D3(BJ) added. From 2 choices of reacting atoms it relaxed 240 poses with the bonds half made, tried to climb from 1 of them to saddles, and drove the bonds from 78 other starts, and found 0 paths. A path, or another reaction altogether, may exist. Beside those counts, a second search from 21 new starts, with another learned potential, offered DFT no further path. DFT also relaxed another form of the surface before the step, which was built from another halogen's case.", "zero_point_terms": "They are harmonic, from the vibrations of 15 atoms at and around the reacting bonds, with all the others held. DFT's are from central differences of 0.03 Å, which soften the turning of an X–H, so that a free H₂'s or HF's reads up to about 200i cm⁻¹. "}, "known_errors": ["This sort of step hasn't been checked against measurements. Where 17 saddles from the same search were set against experiments, mostly for small molecules on silicon and metals, r²SCAN+rVV10's energy from the gas was off by 0.38 eV on average (70% of their mean size), and too low in 16. These checks, and any counts of repeated searches, are from calculations in our DFT code, another code. The quickest 26 of 28 steps that were searched afresh in both codes had the same sort of outcome, though in one a search found only a part of the path. Their r²SCAN+rVV10 barriers and other energies differed by a mean 0.018 eV (under 2%), and by at most 0.05 eV but for two reaction energies (0.13 and 0.28 eV), whose searches probably found different products. The other 2 weren't compared.", "In a random 44 steps with a whole barrier, a harder search from another seed moved that by a mean 0.04 eV (3%), and lowered no highest saddle by over 0.05 eV, but in two it found only a barrier 0.3 or 0.5 eV (5 or 48%) higher. Of eight with a partial or stray path, it lowered one by 1.05 eV (75% of those barriers' mean). Of 11 with no barrier, it gave a saddle in one. ", "Energies are electronic ones, extrapolated to no smearing, with no zero-point, thermal or entropy terms and no spin–orbit coupling. They hold for this slab and coverage, and the slab's size wasn't varied for this case.", "A surface that earlier steps prepared may not be in its lowest form. "], "reacting_bonds": {"mechanism_searched": "The molecule's Br goes to Al. Its H goes to NH₂, which leaves as NH₃.", "where_the_product's_search_began": "over two bonded atoms", "bonds_to_form": ["Al74–Br135", "N91–H136"], "bonds_to_break": ["Br135–H136"], "bonds_free_to_break_or_stay": ["N91–Al74", "N91–Al76"]}, "outcome": "No path for this step was found, so the barrier is unknown. The search ended thus: “The search with the potential found no path.” The product is the lowest that a separate search with the potential found, relaxed by DFT. That was the first search's, and a lower one was then found. The last earlier step costs about 1 eV or more in r²SCAN+rVV10, and the values here include the relief of any strain that it left.", "values": [{"quantity": "barrier", "definition": "No path was found.", "eV": null}, {"quantity": "reaction energy"}, {"quantity": "reaction energy to the lowest product found"}, {"quantity": "reaction energy, from a lower form of the surface"}], "states": {"about": "All of these are r²SCAN+rVV10's, unless a key names another method. An atom's number is its place in the cell, and a bonded neighbour is any atom within about 1.3 times the sum of the covalent radii, which at a saddle can be a mere contact. Stiff vibrations are the harmonic ones above 1300 cm⁻¹, of the atoms around the reacting bonds alone. A slab's gap and edges are those of the whole thin slab at its k-points, surface states and underside included, so they aren't the material's own. Where a molecule has no bound empty level, its LUMO is a state of its box. The dipole is the whole cell's, and is positive where its positive end is on top. Bader's charges are from VASP's smooth valence density, in basins that critic2 found, and in tests lay up to 0.23 e from those of our DFT code (about 6% of Si's, and 10% of H's). ", "in_order": [{"state": "the surface before the step", "is": "a minimum", "lengths_Å": {"N91–Al74": 1.88, "N91–Al76": 1.87}, "stiff_vibrations_per_cm": [1650, 2859, 3263, 3319, 3330], "bonded_neighbours_Å": {"Al74": "N80 1.86, N67 1.86, N96 1.87, N91 1.88", "Al76": "N93 1.86, N69 1.86, N82 1.87, N91 1.87", "N91": "H134 1.02, H109 1.05, Al76 1.87, Al74 1.88"}, "bader_charges_e": {"Al74": 2.41, "Al76": 2.41, "N91": -1.82}, "gap_eV": {"r²SCAN+rVV10": 4.57, "HSE06-D3(BJ)": 5.39}, "band_edges_from_the_vacuum_eV": {"r²SCAN+rVV10": {"highest_filled": -6.9, "lowest_empty": -2.33}, "HSE06-D3(BJ)": {"highest_filled": -7.56, "lowest_empty": -2.17}}, "dipole_e_Å": -0.25}, {"state": "the arriving gas", "is": "a molecule of HBr", "lengths_Å": {"Br135–H136": 1.42}, "stiff_vibrations_per_cm": [2650], "bonded_neighbours_Å": {"Br135": "H136 1.42", "H136": "Br135 1.42"}, "bader_charges_e": {"Br135": -0.13, "H136": 0.13}, "homo_lumo_gap_eV": {"r²SCAN+rVV10": 6.77, "HSE06-D3(BJ)": 7.31}}, {"state": "the surface after the step", "is": "a minimum", "lengths_Å": {"Al74–Br135": 2.46}, "stiff_vibrations_per_cm": [3292, 3342], "bonded_neighbours_Å": {"Al74": "N96 1.82, N80 1.84, N67 1.84, Br135 2.46", "Al76": "N82 1.83, N93 1.84, N69 1.87, Br135 2.49", "Br135": "Al74 2.46, Al85 2.49, Al76 2.49"}, "bader_charges_e": {"Al74": 2.38, "Al76": 2.38, "Br135": -0.84}, "gap_eV": {"r²SCAN+rVV10": 4.39, "HSE06-D3(BJ)": 5.17}, "band_edges_from_the_vacuum_eV": {"r²SCAN+rVV10": {"highest_filled": -6.68, "lowest_empty": -2.29}, "HSE06-D3(BJ)": {"highest_filled": -7.3, "lowest_empty": -2.13}}, "dipole_e_Å": -0.22, "other_bonds_since_the_reactants": "Al76–Br135, Al85–Br135, Al88–O107 and Al90–Br133 formed, and Al85–Br133 parted"}, {"state": "the leaving gas", "is": "a molecule of NH₃", "lengths_Å": {"N91–H136": 1.01}, "stiff_vibrations_per_cm": [1662, 1664, 3447, 3569, 3571], "bonded_neighbours_Å": {"N91": "H109 1.01, H134 1.01, H136 1.01", "H136": "N91 1.01"}, "bader_charges_e": {"N91": -1.23, "H136": 0.41}, "homo_lumo_gap_eV": {"r²SCAN+rVV10": 6.21, "HSE06-D3(BJ)": 6.75}}]}, "structures": {"about": "Positions in Å of the reacting groups and the atoms that hold them, with the vacuum along +z. The minima and saddles are r²SCAN+rVV10's. The slab is periodic in its plane, so two bonded atoms may be printed a cell apart.", "the surface before the step": "N67 0.29 -0.53 14.47; N69 3.02 0.94 14.45; Al74 -0.06 0.03 16.21; Al76 2.75 1.53 16.19; N80 -0.93 1.68 16.19; N82 1.85 3.17 16.19; Al85 2.90 -2.03 17.54; N91 1.50 0.52 17.14; N93 4.39 1.65 17.06; N96 -1.07 -1.29 17.09; H109 1.16 1.14 17.92; H134 1.79 -0.23 17.77", "the surface after the step": "N67 0.29 -0.52 14.47; N69 3.01 0.95 14.48; Al74 -0.15 0.01 16.18; Al76 2.82 1.66 16.20; N80 -0.89 1.69 16.21; N82 1.82 3.19 16.26; Al85 2.81 -1.88 17.31; N93 4.46 1.64 17.05; N96 -1.10 -1.27 17.06; Br135 1.64 0.24 17.87"}, "run_times": ["search for the lowest product with the learned potential PET-MAD and D3(BJ), 2 runs (134 to 136 atoms): 468 to 634 s each on 16 vCPUs (AMD EPYC, Intel Xeon).", "r²SCAN+rVV10 relaxation in VASP, with the learned potential PET-MAD choosing the steps, 6 runs (132 to 134 atoms): 209 to 570 s each on 32 vCPUs (AMD EPYC).", "r²SCAN+rVV10 single point in VASP, after a rough start in RPBE, 9 runs (132 to 134 atoms): 200 to 430 s each on 32 vCPUs (AMD EPYC, Intel Xeon).", "r²SCAN+rVV10 relaxation of a molecule in VASP, with the learned potential PET-MAD choosing the steps, 3 runs (2 to 4 atoms): 61 to 85 s each on 8 vCPUs (AMD EPYC).", "r²SCAN+rVV10 single point of a molecule in VASP, after a rough start in RPBE, 3 runs (2 to 4 atoms): 85 to 98 s each on 8 vCPUs (AMD EPYC, Intel Xeon).", "relaxations with the learned potential PET-MAD and D3(BJ) (134 atoms): 816 s on 8 vCPUs (AMD EPYC).", "search for the step's paths with the learned potential PET-MAD and D3(BJ), 2 runs (136 atoms): 11,871 to 12,766 s each on 16 vCPUs (AMD EPYC, Intel Xeon).", "starts for a second search with the learned potential PET-MAD and D3(BJ), 2 runs (136 atoms): 375 to 469 s each on 8 vCPUs (AMD EPYC).", "searches for saddles and their ends with a learned potential, and not DFT, 2 runs (136 atoms): 287 to 311 s each on one shared H100.", "r²SCAN+rVV10 relaxation in VASP, by BFGS steps, 3 runs (132 to 134 atoms): 860 to 961 s each on 32 vCPUs (AMD EPYC).", "rev-vdW-DF2 single point in VASP, after a rough start in RPBE, 4 runs (132 to 134 atoms): 106 to 178 s each on 16 vCPUs (AMD EPYC, Intel Xeon).", "RPBE single point in VASP, after a rough start in RPBE, 4 runs (132 to 134 atoms): 90 to 107 s each on 16 vCPUs (AMD EPYC, Intel Xeon).", "HSE06-D3(BJ) single point in VASP, after a rough start in RPBE, 4 runs (132 to 134 atoms): 289 to 319 s each on 32 vCPUs (AMD EPYC).", "rev-vdW-DF2 single point of a molecule in VASP, after a rough start in RPBE, 2 runs (2 to 4 atoms): 32 s each on 8 vCPUs (AMD EPYC).", "RPBE single point of a molecule in VASP, after a rough start in RPBE, 2 runs (2 to 4 atoms): 15 to 19 s each on 8 vCPUs (AMD EPYC).", "HSE06-D3(BJ) single point of a molecule in VASP, after a rough start in RPBE, 2 runs (2 to 4 atoms): 23 to 32 s each on 8 vCPUs (AMD EPYC).", "r²SCAN+rVV10 force constants by finite differences in VASP, 2 runs (132 to 134 atoms): 2,741 to 4,820 s each on 32 vCPUs (AMD EPYC).", "r²SCAN+rVV10 force constants by finite differences in VASP, 2 runs (2 to 4 atoms): 238 to 428 s each on 8 vCPUs (AMD EPYC)."]}